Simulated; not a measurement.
{"formula": "CoTa2O6", "space_group": "P4_2/mnm", "property": "the electronic and static permittivities, Born charges and optical vibrations at Γ", "method": {"name": "the dielectric response, starting from the crystal as relaxed in PBE", "program": "our DFT code", "run_in": "PBE", "as_run": ["Our DFT code calculated the response to a field and the vibrations at Γ by perturbation theory in PBE, for the relaxed crystal, in its magnetic order and averaged over that order's domains."], "by_quantity": ["birefringence: PBE, of the electrons alone, at long wavelengths; in size", "refractive index: PBE, of the electrons alone, at long wavelengths"], "in_general": "Perturbation theory gives the electronic permittivity and, except in most magnets, the Born charges. Where it can't take the ground state's functional, another stands in. Harmonic vibrations give the ions' part. Against measurements, r²SCAN's electronic permittivity was typically 5% off (HSE06's 2%), at worst 31% high or 66% low, and the top frequency 3%. Across 120 crystals, r²SCAN's static permittivity was typically 4% off below 20, and 21% above. Our DFT code gives the electrons' response and force constants. A repeat uses VASP. Our own scripts take slopes where runs give only forces or Berry phases, impose symmetry and sum rules, find the modes, and apply Gonze and Lee's formulas.", "caveats": ["In our tests r²SCAN's ε∞ was 7% above measurement in GaAs, but 29% in Cu₂O, whose band edge has d states."]}, "notes": ["Our DFT code calculated the response to a field and the vibrations at Γ by perturbation theory in PBE, for the relaxed crystal, in its magnetic order and averaged over that order's domains."], "caution": "Some of these results are doubtful; see the notes after them.", "values": {"electronic_permittivity": 6.76, "static_permittivity": 38.1, "refractive_index": 2.6, "birefringence": 0.089, "lowest_optical_vibration_at_Γ_in_cm⁻¹": 33, "highest_vibration_at_Γ_without_the_longitudinal_shift_in_cm⁻¹": 838, "highest_vibration_at_Γ_with_the_longitudinal_shift_in_cm⁻¹": 838}, "structure": {"cell": {"a": 4.803, "c": 9.121}, "sites": [["Co", "2a", 0, 0, 0], ["Ta", "4e", 0, 0, 0.3299], ["O", "4f", 0.3107, 0.3107, 0], ["O", "8j", 0.2948, 0.2948, 0.3246]], "relaxed_in": "PBE", "starting_structure": "a measured one from the Crystallography Open Database"}, "notes_on_the_results": {"notes": ["Electronic permittivity ε∞, with the ions held: 6.60 in the plane of a and b and 7.07 along c, with a mean of 6.76. Well below the gap and above the vibrations, the mean gives a refractive index of 2.600, and the birefringence is 0.089, with the higher index for a field along c. In PBE, whose gaps are usually too narrow, the least direct gap is only 0.61 eV, so the index and the figures that follow from it may be too large. In our tests r²SCAN's ε∞ was 7% above measurement in GaAs, but 29% in Cu₂O, whose band edge has d states.", "Born charges in e, as means over directions: Co +2.28 (principal values +1.82, +1.89 and +3.13), Ta +7.60 (principal values +6.37, +8.20 and +8.23), O1 −2.83 (principal values −4.01, −3.24 and −1.22), O2 −2.96 (principal values −5.34, −2.26 and −1.27).", "Static permittivity, with the ions free and the cell held: 38.3 in the plane of a and b and 37.9 along c, with a mean of 38.1. Of the 31.4 that the ions add to the mean, 13.7 comes from the vibration at 199 cm⁻¹ (kinetic energy 50% O and 42% Ta), 9.73 from that at 258 cm⁻¹ (80% O and 13% Ta) and 2.51 from that at 229 cm⁻¹ (44% O, 31% Ta and 25% Co). The lowest vibration that adds 0.1 or more is at 120 cm⁻¹ (67% Co and 29% Ta), and adds 0.86. The polar vibrations' mean frequency, weighted by what each adds and taken over inverse squares, is 221 cm⁻¹.", "Optical vibrations at Γ, without the longitudinal shift, run from 33 to 838 cm⁻¹, and number 51. The lowest one's kinetic energy is 99% Ta, and the highest one's 99% O. With the field that a long polar wave brings, the polar vibrations reach 823 cm⁻¹ at most, so the highest frequency is still the 838 of one that isn't polar."], "on_the_method": {"caveats": ["In PBE, whose gaps are usually too narrow, the least direct gap is only 0.61 eV, so the index and the figures that follow from it may be too large."]}}, "run_times": {"this_calculation": ["Our DFT code, PBE DFPT Γ-point phonons, permittivity and Born charges with their ground state (36 atoms, 90 k-points, 360-point k-mesh for the field's response in a reduced basis, spin-polarised): 64 min on 32 vCPUs (AMD EPYC)."]}}